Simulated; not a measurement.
{"formula": "W2(HPO4)3(PO4)", "space_group": "P1", "property": "refractive index and optical absorption", "method": {"name": "r²SCAN+U by independent particles, moved to HSE06's gap, without excitons, local fields, phonons or spin–orbit coupling", "program": "dft", "known_error": "We have no test on magnets, and in our tests on 54 other crystals with direct gaps over 1.2 eV, it missed the refractive index measured below the gap by 3% on average."}, "notes": ["In a magnet one shift for all transitions is crude, and those within an ion's own shell, which colour many such crystals, are missing. If p, d or f levels of W form a band edge, spin–orbit coupling mixes them, which can brighten a weak or forbidden transition, though not one that parity forbids, and can shrink the spread between polarisations.", "Spin–orbit coupling, which is left out, may change the gap and this spectrum.", "The onsets share the error of HSE06's gap. In our one test on a magnet of a 4d or 5d metal HSE06's gap was about 2 eV wider than the measured one, and in 44 magnetic insulators of 3d metals it missed by 0.7 eV on average.", "Coordinates of k are in the reciprocal axes of the conventional cell.", "The remaining notes are on the crystal's structure and ground state.", "The gap in r²SCAN+U may be too narrow, but a U on Mo or W can also open a gap in a crystal that is really a metal.", "The magnetic orders were compared without spin–orbit coupling, which is strong on W, and can change which is lowest.", "r²SCAN+U can choose the wrong magnetic order, or give one to a crystal that really has none."], "caution": "Some of these results are doubtful; see the notes after them.", "structure": {"cell": {"a": 4.977, "b": 7.279, "c": 8.178, "alpha": 90.31, "beta": 90.47, "gamma": 104.61}, "sites": [["W", "1a", 0, 0, 0], ["W", "1a", 0.4989, 0.4958, 0.5037], ["H", "1a", 0.1426, 0.4309, 0.8944], ["H", "1a", 0.4541, 0.9839, 0.4886], ["H", "1a", 0.855, 0.5678, 0.1059], ["P", "1a", 0.1122, 0.7663, 0.3516], ["P", "1a", 0.3759, 0.7292, 0.8466], ["P", "1a", 0.6242, 0.2698, 0.1555], ["P", "1a", 0.8811, 0.2244, 0.6497], ["O", "1a", 0.0203, 0.7944, 0.1774], ["O", "1a", 0.1602, 0.3238, 0.5555], ["O", "1a", 0.1785, 0.8598, 0.8386], ["O", "1a", 0.2539, 0.5485, 0.9465], ["O", "1a", 0.2607, 0.9541, 0.4316], ["O", "1a", 0.2914, 0.6225, 0.3462], ["O", "1a", 0.3624, 0.1674, 0.0653], ["O", "1a", 0.4303, 0.6748, 0.6715], ["O", "1a", 0.5714, 0.3234, 0.3309], ["O", "1a", 0.6376, 0.8304, 0.9378], ["O", "1a", 0.7281, 0.0461, 0.5688], ["O", "1a", 0.7177, 0.381, 0.6576], ["O", "1a", 0.7417, 0.4508, 0.0549], ["O", "1a", 0.8234, 0.1405, 0.1622], ["O", "1a", 0.8423, 0.6745, 0.4478], ["O", "1a", 0.9816, 0.2063, 0.8256]], "relaxed_in": "r²SCAN+U (U = 3 eV on W)", "starting_structure": "a calculated one from the Alexandria database"}, "values": {"refractive_index_at_long_wavelengths": 1.85, "electronic_permittivity": 3.44, "refractive_index_at_589_nm": 1.87, "refractive_index_at_589_nm_by_polarisation": {"at 35° from c": 1.71, "at 36° from b": 1.87, "at 6° from a": 2.02}, "birefringence_at_long_wavelengths": 0.111, "birefringence_at_589_nm": 0.314, "abbe_number": null, "onset_of_direct_absorption_at_1_per_μm_eV": 1.47, "onset_above_band_gap_eV": 0.17, "onset_of_direct_absorption_at_10_per_μm_eV": 3.94, "direct_absorption_at_589_nm_per_μm": 1.8, "efficiency_of_an_ideal_solar_cell_0.5_μm_thick_by_direct_absorption_percent": 20.4}, "ground_state": {"method": "r²SCAN+U", "program": "dft", "energy_above_hull_meV_per_atom": 23, "magnetic_order": "ferromagnetic"}, "notes_on_the_results": {"notes": ["Every transition is moved down by 0.16 eV, which makes the least direct gap 1.32 eV, as in HSE06. That is also its band gap, to within 0.02 eV.", "The transition across r²SCAN+U's least direct gap, at the zone-boundary point k = (0, 0.5, 0), is forbidden or nearly so: its Kane energy 2|p|²/m is under 0.01 eV. No transition at that point up to 3.0 eV higher has a mean Kane energy of 1 eV.", "Some polarisation reaches 1 per μm at 1.45 eV, and each has done so by 2.01 eV. But they don't all reach it at once until 3.52 eV.", "Up to 8 eV, the mean ε₂, smoothed by 0.1 eV, has peaks of 0.41 at 1.6 eV and 2.1 at 4.7 eV.", "Light of 589 nm lies above the direct gap, so the index there is the real part of a complex one, which we haven't tested and which can change fast with the wavelength. The mean index doesn't rise from 656 nm to 486, where it is 1.87 and 1.87, so it has no Abbe number.", "Sunlight (AM1.5G) offers 35.7 mA/cm² above the band gap of 1.31 eV, of which a film 500 nm thick on a mirror, with no reflection at its front, absorbs 22.2. With only the radiative loss of a perfect absorber with that gap, a film's efficiency would be 20.4%.", "HSE06 can hold up moments and open a false gap in a compound of a 4d or 5d metal that is really a metal, as many ruthenates and molybdates are."]}, "run_times": {"this_property": ["HSE06 single point with band energies, 2 runs (25 atoms, 32 k-points, bands at 8 k-points, spin-polarised): 2.5 to 3.1 min each on 16 vCPUs (Intel Xeon).", "PBEsol+U single point, 2 runs (25 atoms, 12 k-points, spin-polarised): 18 to 19 s each on 4 vCPUs (Intel Xeon).", "PBEsol+U search for the lowest filling of the orbitals (25 atoms, 12 k-points, spin-polarised, light settings): 3.2 min on 4 vCPUs (Intel Xeon).", "r²SCAN+U single point with independent-particle optics (25 atoms, 192 k-points, 152 bands, k·p interpolation between the k-points, spin-polarised): 4.9 min on 16 vCPUs (AMD EPYC).", "r²SCAN+U single point with independent-particle optics (25 atoms, 192 k-points, 1 k-point for the optics, 42 empty bands, spin-polarised): 3.9 min on 16 vCPUs (Intel Xeon).", "Together these used 4.1 vCPU-hours."]}}